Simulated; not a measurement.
{"subject": "Segregation of S in place of Al to the Σ3 (111)[1-10] symmetric tilt boundary of RuAl (CsCl type)", "series": ["Guests in place of Al at the Σ3 (111)[1-10] symmetric tilt boundary of RuAl (CsCl type), in which the guest changes", "S in place of Al at the grain boundaries of RuAl (CsCl type), in which the boundary changes"], "method": "Plane-wave PAW r²SCAN, at a cutoff of 450 eV, with no spin–orbit coupling, zero-point energy or entropy. The periodic cell has 112 sites and one guest for every 0.62 nm² of the boundary, 8.4 Å from its images. Its size is fixed, and its second boundary, whose atoms are held, is 12.5 Å away. The learned potential PET-MAD proposed forms at the boundary from 20 starts. r²SCAN relaxed 2 of those forms, mostly the likeliest to be lowest. The perfect crystal, in a cell of 128 sites, was searched likewise. Throughout, the perfect crystal included, the guest replaces one Al atom. It may prefer another sort of site, which isn't compared here. A guest beside a vacancy wasn't tried, and a large one may lie lower there. Relaxations ran to 0.015 eV/Å, looser than the program's default, on 6 k-points with a Gaussian smearing of 0.25 eV. Each energy is a single point on 39 k-points, at a smearing of 0.15 eV, with a search for lower electronic states, extrapolated to no smearing. In those the program solves a few k-points and interpolates to the rest, which isn't its default, and the search's trials take a coarser mesh. The other cells' meshes are about as dense. The other methods are such single points on r²SCAN's lowest structures, scaled to their own volume of RuAl: PBEsol (360 eV, lengths × 0.9975) and RPBE (360 eV, lengths × 1.0131). Neighbours are an element's atoms up to 1.25 times as far as its nearest. A segregation energy is a form's energy less that of the guest's lowest form in the perfect crystal, so a negative one means that the boundary binds it. Whether the guest would dissolve or precipitate isn't tested.", "known_errors": "In our tests on 6 cases in conducting compounds, twice the area moved the lowest segregation energy by 0.03 eV on average (3% of the mean size, and at most 0.05 eV), and the change in the work of separation by 0.02 eV on average (2% of the mean size, and at most 0.03 eV). Harder searches on other potentials found a form over 0.05 eV lower, in the bulk or at the boundary, in 1 of 20 random cases, and on the faces in 1 of 20. The wider cells were of NiAl, RuAl and TiN, the searches were in those, ZrN and TaN, and neither had a silicide or an antisite.", "lab_check": "Too few measurements could be compared to pass or fail our segregation energies in conducting compounds. Against the only one, a loosely measured free energy in NiAl, r²SCAN bound the guest too strongly, by 438% of the measured size.", "clean_boundary": {"method": "r²SCAN", "crystal": "CsCl type", "sigma": 3, "disorientation_deg": 60.0, "energy_J_m2": 1.557, "excess_volume_A": 0.43, "work_of_separation_J_m2": 4.41, "roomiest_hole_radius_A": 2.08, "roomiest_hole_radius_in_the_bulk_A": 1.67, "repeat_in_coincidence_cells": 1, "found_by": "A search of 1,140 trials on interatomic potentials, ranked by the learned PET-MAD, varied the grains' slide, the boundary's number of atoms and its repeat, at the crystal's composition. r²SCAN relaxed the lowest candidates, and this is the lowest of those that ended soundly, or the simplest that ties with it."}, "in_the_perfect_crystal": [{"form": "in place of Al", "r²SCAN": {"site_without_the_guest": {"neighbours": "8 Ru at a mean 2.58 Å and 6 Al at a mean 2.98 Å", "Voronoi_volume_A3": 13.3}, "guest_to_neighbours_A": {"Ru": [2.46, 2.46, 2.46, 2.46, 2.47, 2.47, 2.47, 2.47], "Al": [3.1, 3.1, 3.1, 3.1, 3.1, 3.1]}, "guest_Voronoi_volume_A3": 12.2, "largest_move_of_the_host_A": 0.12, "guest_Bader_charge_e": -0.59}}], "at_the_boundary": [{"form": "in place of Al, 2.0 Å from the plane (the tightest site)", "such_places_per_nm2": 12.98, "r²SCAN": {"site_without_the_guest": {"neighbours": "7 Ru at a mean 2.54 Å and 6 Al at a mean 3.08 Å", "Voronoi_volume_A3": 14.4}, "guest_to_neighbours_A": {"Ru": [2.28, 2.4, 2.4, 2.4, 2.48, 2.5, 2.5], "Al": [3.07, 3.07, 3.08, 3.3, 3.31, 3.31]}, "guest_Voronoi_volume_A3": 13.3, "largest_move_of_the_host_A": 0.19, "guest_Bader_charge_e": -0.6, "segregation_energy_eV": -0.52}}, {"form": "in place of Al, 0.6 Å from the plane (the roomiest site)", "such_places_per_nm2": 6.49, "r²SCAN": {"site_without_the_guest": {"neighbours": "8 Ru at a mean 2.68 Å and 6 Al at a mean 3.12 Å", "Voronoi_volume_A3": 15.8}, "guest_off_that_site_A": 0.64, "guest_to_neighbours_A": {"Ru": [2.25, 2.32, 2.32, 2.32], "Al": [2.84, 2.85, 2.85]}, "guest_Voronoi_volume_A3": 15.2, "largest_move_of_the_host_A": 0.28, "guest_Bader_charge_e": -0.59, "segregation_energy_eV": 0.68}}], "lowest_form": {"segregation_energy_eV": {"r²SCAN": -0.52, "PBEsol": -0.44, "RPBE": -0.5}, "agreement": "The methods agree on the sign. In r²SCAN, PBEsol and RPBE the boundary binds the guest. They span 0.08 eV, or 15% of the largest."}, "cohesion": {"method": "The cell is parted at a weak cut, though not the weakest, by 13 Å of vacuum, with a dipole correction, and relaxed. The change in the work of separation is the guest's energy on the faces less that in its lowest form at the boundary (Rice and Wang's measure), so a positive one strengthens it and a negative one embrittles it. This is ideal brittle parting, with no plasticity, and it matters only as far as the guest gathers there. r²SCAN relaxed 4 of the potential's forms on the faces.", "lab_check": "Too few measurements could be compared to pass or fail our changes to cohesion in conducting compounds. r²SCAN had the right sign for 0 of 2 guests that mechanical tests find to strengthen NiAl's boundaries, or for 2 of 2 with the guest left where the cut finds it. No other compound was checked.", "doubts": ["Some of these results are doubtful; see the notes after them."], "with_the_guest_in_its_lowest_form_on_or_just_under_either_face": {"form": "in place of Al, in the outermost plane of a face that ends in Al", "r²SCAN": {"site_without_the_guest": {"neighbours": "4 Ru at a mean 2.50 Å and 3 Al at a mean 2.90 Å"}, "guest_to_neighbours_A": {"Ru": [2.32, 2.41, 2.41, 2.41], "Al": [2.99, 2.99, 2.99]}, "largest_move_of_the_host_A": 0.17, "guest_Bader_charge_e": -0.63, "change_in_work_function_eV": 0.21}}, "with_the_guest_left_where_that_cut_finds_it": {"form": "in place of Al, 0.7 Å beneath the outermost plane of a face that ends in Ru, though open to the vacuum", "r²SCAN": {"site_without_the_guest": {"neighbours": "7 Ru at a mean 2.53 Å and 3 Al at a mean 3.00 Å"}, "guest_off_that_site_A": 0.37, "guest_to_neighbours_A": {"Ru": [2.22, 2.23, 2.3, 2.32, 2.36], "Al": [2.97, 2.97, 3.47]}, "largest_move_of_the_host_A": 0.58, "guest_Bader_charge_e": -0.58, "change_in_work_function_eV": 0.11, "segregation_energy_eV": -1.9}, "change_in_work_of_separation_eV_per_guest": {"r²SCAN": -1.38, "PBEsol": -1.56, "RPBE": -1.45}}, "notes_on_the_results": {"doubts": ["In r²SCAN, PBEsol and RPBE, on the faces, the cell without the guest is magnetic, and the guest can change its moments.", "So its faces are metastable, and the value of a guest that disturbs them is unsure by up to about 0.8 eV."]}}, "structure": {"about": "The lowest form at the boundary, relaxed in r²SCAN, in Å, from the guest outwards. The boundary is normal to z.", "cell": [[8.437, 0.0, 0.0], [4.219, 7.307, 0.0], [0.0, 0.0, 24.968]], "atoms": "S 0.00 0.00 0.00; Ru 0.00 0.01 -2.28; Ru 1.95 -1.12 0.83; Ru -1.95 -1.12 0.83; Ru 0.00 2.26 0.82; Ru 0.00 -2.42 -0.58; Ru 2.10 1.22 -0.58; Ru -2.10 1.22 -0.58; Al 2.19 -1.26 -1.75; Al -2.19 -1.26 -1.75; Al 0.00 2.54 -1.75; Al 0.00 -2.52 2.13; Al 2.18 1.27 2.13; Al -2.19 1.27 2.13; Ru 2.10 -1.21 3.16; Ru -2.10 -1.21 3.16; Ru 0.00 2.43 3.15; Al 0.00 0.01 4.01; Al 0.00 -2.42 -3.32; Al 2.10 1.22 -3.32; Al -2.11 1.22 -3.32; Al 2.12 -3.64 0.11; Al -2.12 -3.64 0.11; Al -4.22 -0.01 0.11; Ru 2.09 -1.20 -4.20; Ru -2.09 -1.20 -4.20; Ru 0.00 2.42 -4.20; Ru 2.10 -3.65 -2.44; Ru -2.10 -3.65 -2.44; Ru 4.22 0.01 -2.44; Ru -4.22 -2.43 -0.52; Ru 4.22 2.44 0.88; Al 0.00 0.00 -5.09; Al 4.22 2.44 -1.69; Al -4.22 -2.43 2.04; Ru 0.00 -2.43 4.72; Ru 2.11 1.22 4.72; Ru -2.11 1.22 4.72; Al -2.12 -3.64 4.01; Al -4.22 -0.01 4.02; Ru 4.22 2.44 3.24; Al -4.22 -2.43 -3.34; Al 2.11 -1.21 5.77; Al -2.11 -1.21 5.77; Al 0.00 2.44 5.77; Ru 4.22 2.44 -4.19; Ru 0.00 -2.43 -5.95; Ru 2.11 1.22 -5.95; Ru -2.11 1.22 -5.95; Ru 0.00 0.01 6.55; Al 2.10 -3.65 -5.08; Al -2.11 -3.65 -5.08; Al 4.22 0.01 -5.08; Ru -4.22 -2.43 4.68; Al 2.11 -1.22 -6.69; Al -2.11 -1.22 -6.69; Al 0.00 2.44 -6.69; Al 4.22 2.44 5.81; Ru -4.22 -2.43 -5.94; Ru 2.11 -3.65 6.55; Ru -2.12 -3.65 6.55; Ru 4.22 0.00 6.55; Al 0.00 -2.43 7.41; Al 2.11 1.22 7.41; Al -2.11 1.22 7.41; Ru 0.00 0.00 -7.83; Al 4.22 2.44 -6.68; Al -6.32 -3.64 4.02; Ru 2.11 -1.21 8.28; Ru -2.11 -1.21 8.28; Ru 0.00 2.44 8.28; Al 0.00 -2.43 -8.48; Al 2.11 1.22 -8.48; Al -2.11 1.22 -8.48; Al -4.22 -2.43 7.41; Ru 2.11 -3.65 -7.83; Ru -2.11 -3.65 -7.83; Ru 4.22 0.00 -7.83; Al 0.00 0.00 9.17; Ru 2.11 -1.21 -9.28; Ru -2.11 -1.21 -9.28; Ru 0.00 2.44 -9.28; Ru 4.22 2.44 8.30; Al -4.22 -2.43 -8.48; Al 2.11 -3.65 9.17; Al 4.22 0.00 9.17; Al -2.11 -3.65 9.17; Ru 0.00 -2.43 10.04; Ru 2.11 1.22 10.04; Ru -2.11 1.22 10.04; Al 0.00 0.00 -10.44; Ru 4.22 2.44 -9.28; Al 2.11 -1.21 10.78; Al -2.11 -1.21 10.78; Al 0.00 2.44 10.78; Ru -4.22 -2.43 10.04; Al 2.11 -3.65 -10.44; Al 4.22 0.00 -10.44; Al -2.11 -3.65 -10.44; Al 4.22 2.44 10.78; Ru 2.11 -1.21 -11.60; Ru -2.11 -1.21 -11.60; Ru 0.00 2.44 -11.60; Ru 0.00 0.00 11.91; Ru 4.22 2.44 -11.60; Al 0.00 -2.43 -12.40; Al 2.11 1.22 -12.40; Al -2.11 1.22 -12.40; Ru 2.11 -3.65 11.91; Ru 4.22 0.00 11.91; Ru -2.11 -3.65 11.91; Al -4.22 -2.43 -12.40"}, "run_times": ["relaxations with the learned potential PET-MAD, which propose the guest's sites, 3 runs (112 to 128 atoms): 49 to 226 s each on 16 vCPUs (AMD EPYC, Intel Xeon).", "r²SCAN relaxation, 15 runs (112 to 128 atoms): 85 to 3,239 s each on 8 vCPUs (AMD EPYC, AMD EPYC 9755, Intel Xeon).", "r²SCAN single point, with a search for lower electronic states, in the DFT code (128 atoms): 162 s on 16 vCPUs (AMD EPYC).", "r²SCAN single point, with a search for lower electronic states, in the DFT code, 4 runs (112 to 128 atoms): 35 to 105 s each on one H200.", "PBEsol stresses of the perfect crystal, for its lattice, in the DFT code (2 atoms): 5 s on 16 vCPUs (AMD EPYC).", "PBEsol single point, with a search for lower electronic states, in the DFT code (128 atoms): 83 s on 16 vCPUs (AMD EPYC).", "PBEsol single point, with a search for lower electronic states, in the DFT code, 4 runs (112 to 128 atoms): 17 to 46 s each on one H200.", "RPBE stresses of the perfect crystal, for its lattice, in the DFT code (2 atoms): 5 s on 16 vCPUs (AMD EPYC).", "RPBE single point, with a search for lower electronic states, in the DFT code (128 atoms): 125 s on 16 vCPUs (AMD EPYC).", "RPBE single point, with a search for lower electronic states, in the DFT code (128 atoms): 21 s on one H100.", "r²SCAN single point, with a search for lower electronic states, in the DFT code, 3 runs (112 atoms): 688 to 842 s each on 8 vCPUs (AMD EPYC, Intel Xeon).", "PBEsol single point, with a search for lower electronic states, in the DFT code, 2 runs (112 atoms): 245 to 312 s each on 8 vCPUs (AMD EPYC).", "RPBE single point, with a search for lower electronic states, in the DFT code, 2 runs (112 atoms): 357 to 367 s each on 8 vCPUs (AMD EPYC, Intel Xeon).", "r²SCAN single point, with a search for lower electronic states, in the DFT code, 2 runs (112 atoms): 93 to 100 s each on one H100.", "RPBE single point, with a search for lower electronic states, in the DFT code, 3 runs (112 atoms): 38 to 56 s each on one H200."]}